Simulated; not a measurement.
{"formula": "Sc3ZrCu8", "space_group": "P3m1", "property": "plasma frequency and Fermi velocity", "method": {"name": "r²SCAN", "program": "The DFT code and BoltzTraP2 26.3.1", "known_error": "In our tests on 28 metals, its plasma frequencies missed the measured ones by 13% in the median and were mostly too high, most of all in the magnets Fe and FeSn, at 1.7 and 2.6 times the measured."}, "notes": ["BoltzTraP2 interpolated the bands from 348 irreducible k-points. The sums over the Fermi surface are at 300 K, without spin–orbit coupling. The plasma frequency is Drude's, unscreened. All electrons are taken to have one mean free path λ, which isn't calculated. Correlations that make electrons heavier are left out."], "structure": {"cell": {"a": 5.012, "c": 8.132}, "sites": [["Sc", "1a", 0, 0, 0], ["Sc", "1a", 0, 0, 0.3892], ["Sc", "1b", "1/3", "2/3", 0.4928], ["Zr", "1b", "1/3", "2/3", 0.8827], ["Cu", "1c", "2/3", "1/3", 0.441], ["Cu", "1c", "2/3", "1/3", 0.9408], ["Cu", "3d", 0.499, 0.501, 0.1905], ["Cu", "3d", 0.8346, 0.1654, 0.6911]], "relaxed_in": "r²SCAN", "starting_structure": "a calculated one from the Alexandria database"}, "values": {"plasma_frequency_eV": 3.38, "rms_fermi_velocity_1e5_m_per_s": 2.97, "resistivity_times_mean_free_path_1e-16_ohm_m2": 13.6, "lowest_plasma_frequency_eV": 2.99, "highest_plasma_frequency_eV": 3.56, "resistivity_times_mean_free_path_along_best_axis_1e-16_ohm_m2": 12.2, "resistivity_times_mean_free_path_along_worst_axis_1e-16_ohm_m2": 17.6}, "ground_state": {"method": "r²SCAN", "program": "dft", "energy_above_hull_meV_per_atom": 30, "magnetic_order": "none"}, "notes_on_the_results": {"notes": ["The plasma frequency is 3.56 eV in the ab plane and 2.99 along c, with a root mean square of 3.38. On their own k-mesh, these sums have 0.73 states per eV and atom at the Fermi level.", "The resistivity times λ is 12.2 × 10⁻¹⁶ Ω m² in the ab plane and 17.6 along c, with a harmonic mean of 13.6."]}, "run_times": {"this_property": ["r²SCAN single point with band energies (12 atoms, 288 k-points, bands at 54 k-points): 29 s on 4 vCPUs (AMD EPYC).", "r²SCAN single point with band energies, 4 runs (12 atoms, 288 k-points): from 13 s (bands at 147 k-points) to 37 s (bands at 320 k-points) on 16 vCPUs, summing to 1.8 min.", "BoltzTraP2, band interpolation and Boltzmann transport, 3 runs (12 atoms, 9 bands): from 5 s (54 irreducible k-points) to 6 s (348 irreducible k-points) on 4 vCPUs (AMD EPYC), summing to 16 s.", "Together these used 32 vCPU-minutes."]}}